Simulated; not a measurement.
{"formula": "NiCo3O8", "space_group": "C2/m", "property": "magnetic ground state among collinear orders", "method": {"name": "r²SCAN+U (U = 2.4 eV on Ni and 2.3 eV on Co)", "program": "dft", "known_error": "On oxides and halides with a U in our tests, it told rightly whether a magnet has a net moment or is an antiferromagnet in 158 of 184, missed measured ordered moments by 0.3 μB on average, and gave an order to 10 of 11 that really have none. Its competing phases and elements may have used any of our builds. Put on one zero, their energies agreed within 0.13 meV per atom in nine of ten, but about one magnetic run in fifty ended in another state."}, "notes": ["The moments are spins alone, and a site's is that within a sphere whose radius is about 0.4 of its atom's shortest bond.", "A label such as Co2 counts that element's sites, in the structure's order.", "In our tests on oxides, the gap in r²SCAN with a U missed measured ones by 0.5 eV on average, and was about as often too wide as too narrow.", "With a U, an order of the d orbitals can distort a crystal far more than it really does."], "caution": "Some of these results are doubtful; see the notes after them.", "structure": {"cell": {"a": 9.715, "b": 5.495, "c": 5.506, "beta": 123.87}, "sites": [["Ni", "2a", 0, 0, 0], ["Co", "2c", 0, 0, 0.5], ["Co", "4e", 0.25, 0.25, 0], ["O", "4i", 0.2307, 0, 0.2088], ["O", "4i", 0.2339, 0, 0.7593], ["O", "8j", 0.0155, 0.2269, 0.7641]], "relaxed_in": "r²SCAN+U (U = 2.4 eV on Ni and 2.3 eV on Co)", "starting_structure": "a calculated one from the Materials Project"}, "values": {"magnetic_order": "antiferromagnetic", "kind_of_order_is_decided_in_this_method": true, "net_moment_μB_per_formula_unit": 0.0, "site_moments_μB": {"Co2": [1.02, -1.02], "Co1": [1.03, -1.03], "O2": [0.08, -0.08], "O3": [0.06, -0.06]}, "list_of_orders": [{"order": "the ground state's order (spins opposed in 2/3 of the Co–Co pairs at 2.79 Å, 1/3 at 4.80 Å and 2/3 at 4.84 Å)", "energy_meV_per_magnetic_atom": -5.2}, {"order": "spins opposed in 2/3 of the Co–Co pairs at 2.79 Å, 2/3 at 4.80 Å and 2/3 at 4.84 Å", "energy_meV_per_magnetic_atom": -4.7}, {"order": "spins opposed in 2/3 of the Co–Co pairs at 2.79 Å, 1/3 at 4.80 Å and 1/3 at 4.84 Å", "energy_meV_per_magnetic_atom": -3.8}, {"order": "spins opposed in 2/3 of the Co–Co pairs at 2.79 Å, 2/3 at 4.80 Å and 1/3 at 4.84 Å", "energy_meV_per_magnetic_atom": -3.6}, {"order": "parallel spins", "energy_meV_per_magnetic_atom": 0}]}, "ground_state": {"method": "r²SCAN+U", "program": "dft", "energy_above_hull_meV_per_atom": 213}, "notes_on_the_results": {"notes": ["By their coarse meshes of k-points, the list's energies can be several meV off.", "The crystal's relaxation began in space group R-3m with 12 atoms in the primitive cell, and didn't keep that symmetry.", "Another structure of this formula, one from the Materials Project in space group R-3m, lies 37 meV per atom below the crystal.", "Spins are parallel out to 2.75 Å, and opposed in all of the Co1–Co2 pairs at 2.81 Å.", "This is the lowest state found from 13 collinear starts. The list's distances and energies, per Co, are from rougher runs with fewer k-points, on the structure to which parallel spins first relaxed. With the two compared states relaxed and with the full k-points, this state lies 8.1 meV per Co below parallel spins. The list leaves out further states, from −2.4 up.", "Parallel spins gain 5.9 meV per Co by a distortion that changes the crystal's symmetry, to which an opposed order led, and the comparison allows for that.", "The electrons with a U may settle in several states, and this is the lowest that a search found in this cell. The orbitals with a U have less symmetry than the starting structure, and the atoms were free to follow."]}}